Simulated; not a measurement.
{"formula": "CaBi2O5", "space_group": "Cmcm", "property": "surface energy and work function", "of": {"face": "(0 0 1)", "termination": "half a plane of CaO, with O at 1.66 Å beneath it as cut"}, "method": {"name": "r²SCAN on a slab", "program": "dft", "known_error": "In our r²SCAN tests, work functions were 0.2 eV too low on average and up to 0.7 (37 faces of 16 crystals), and five elements' mean surface energies within 21% of measurement; compounds' are untested."}, "notes": ["The surface stress is rough: in our test on one face of a metal, it went from 0.8 to 1.9 N/m with the mesh and the thickness.", "The cut leaves half of one plane on each side, and a face that ends in a whole plane can have very different values.", "The cut breaks 8.5 Ca–O (2.28 to 2.50 Å) and 4.2 Bi–O (2.26 Å) bonds per nm², for the two new faces together.", "The slab is bare and stoichiometric. A learned potential (PET-OMat) chose its cut and starting positions, from which r²SCAN relaxed it. A reconstruction may have been missed, and no other thickness was tried.", "The values leave out spin–orbit coupling."], "caution": "Some of these results are doubtful; see the notes after them.", "values": {"surface_energy_J_per_m2": 0.39, "work_function_eV": null, "tensile_surface_stress_averaged_over_directions_N_per_m": -0.5, "outer_atoms_move_out_from_slab_middle_A": {"Ca": -0.35, "O": -0.48}}, "structure": {"cell": {"a": 4.268, "b": 11.043, "c": 11.552}, "sites": [["Ca", "4c", 0, 0.194, 0.25], ["Bi", "8f", 0, 0.1346, 0.5679], ["O", "4c", 0, 0.7906, 0.25], ["O", "8f", 0, 0.0527, 0.1064], ["O", "8f", 0, 0.316, 0.0679]], "relaxed_in": "r²SCAN", "starting_structure": "a calculated one from the Alexandria database", "slab": {"atoms": 32, "thickness_A": 11.6, "surface_cell": {"a": 4.27, "b": 11.04, "gamma": 90.0}}}, "ground_state": {"method": "r²SCAN", "program": "dft", "energy_above_hull_meV_per_atom": 84, "magnetic_order": "none"}, "notes_on_the_results": {"notes": ["The crystal has next to no gap, but the slab has one of 0.92 eV, and its Fermi level is taken at the middle of that. So its levels are unreliable, and aren't given as values.", "By its gap, even the slab's middle seems to have lost the crystal's carriers. So the surface energy and stress may depend on the slab's thickness, and needn't be a thick crystal's.", "The atoms of so soft a crystal can stay where the learned potential left them, with forces under the limit, so the outer atoms' moves are unsure.", "The remaining notes are on the crystal's structure and ground state.", "Another structure of this formula, one from the Materials Project in space group Pbca, lies 76 meV per atom below the crystal.", "By the formula's charges, its Bi has a partly filled s shell, so in the real crystal those ions may split into two valences and open a gap. In our tests BaBiO₃, SrBiO₃ and BiO₂ were metals with one Bi site, but had gaps in lower forms with two."]}, "run_times": {"this_property": ["The learned potential PET-OMat, first guess at the structure, which DFT may not use (16 atoms): 11 s on 4 vCPUs (AMD EPYC).", "The learned potential PET-OMat, screening and relaxations of candidate slabs, 5 runs: from 56 s (at most 112 atoms, 1 face) to 4.8 min (at most 112 atoms, 13 faces) on 16 vCPUs, summing to 13 min.", "r²SCAN relaxation in a fixed cell, 3 runs (cell with vacuum): from 58 s (32 atoms, 36 k-points, 9 steps) to 94 s (64 atoms, 18 k-points, 8 steps) on 16 vCPUs (AMD EPYC), summing to 3.9 min.", "r²SCAN single point, 6 runs: from 41 s (32 atoms, 65 k-points, cell with vacuum) to 1.8 min (64 atoms, 39 k-points, cell with vacuum) on 16 vCPUs (AMD EPYC), summing to 6.0 min.", "r²SCAN single point with band energies (32 atoms, 65 k-points, bands at 21 k-points, cell with vacuum): 62 s on 16 vCPUs (AMD EPYC).", "Together these used 6.4 vCPU-hours.", "These runs were for 3 cuts of its faces together."]}}